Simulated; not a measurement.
{"formula": "Zr2CN", "space_group": "C2/c", "property": "plasma frequency and Fermi velocity", "method": {"name": "r²SCAN", "program": "The DFT code and BoltzTraP2 26.3.1", "known_error": "In our tests on 28 metals, its plasma frequencies missed the measured ones by 13% in the median and were mostly too high, most of all in the magnets Fe and FeSn, at 1.7 and 2.6 times the measured."}, "notes": ["BoltzTraP2 interpolated the bands from 5888 irreducible k-points. The sums over the Fermi surface are at 300 K, without spin–orbit coupling. The plasma frequency is Drude's, unscreened. All electrons are taken to have one mean free path λ, which isn't calculated. Correlations that make electrons heavier are left out."], "structure": {"cell": {"a": 6.572, "b": 13.143, "c": 5.699, "beta": 125.2}, "sites": [["Zr", "8f", 0.2475, 0.0625, 0.2466], ["Zr", "8f", 0.2482, 0.1875, 0.7464], ["C", "4e", 0, 0.1873, 0.25], ["C", "4e", 0, 0.9378, 0.25], ["N", "4e", 0, 0.4368, 0.25], ["N", "4e", 0, 0.6882, 0.25]], "relaxed_in": "r²SCAN", "starting_structure": "a calculated one from the Alexandria database"}, "values": {"plasma_frequency_eV": 5.74, "rms_fermi_velocity_1e5_m_per_s": 8.3, "resistivity_times_mean_free_path_1e-16_ohm_m2": 12.8, "lowest_plasma_frequency_eV": 5.34, "highest_plasma_frequency_eV": 5.98, "resistivity_times_mean_free_path_along_best_axis_1e-16_ohm_m2": 12.2, "resistivity_times_mean_free_path_along_worst_axis_1e-16_ohm_m2": 14.2}, "ground_state": {"method": "r²SCAN", "program": "dft", "energy_above_hull_meV_per_atom": 0, "magnetic_order": "none"}, "notes_on_the_results": {"notes": ["The plasma frequency is 5.98 eV along b, 5.88 at 17° from a and 5.34 at 17° from the normal to the ab plane, with a root mean square of 5.74. On their own k-mesh, these sums have 0.23 states per eV and atom at the Fermi level.", "The resistivity times λ is 12.2 × 10⁻¹⁶ Ω m² along b, 12.3 at 4° from [10−1] and 14.2 at 14° from [101], with a harmonic mean of 12.8."]}, "run_times": {"this_property": ["r²SCAN single point with band energies, 14 runs (16 atoms, 245 k-points): from 14 s (bands at 124 k-points) to 62 s (bands at 1,177 k-points) on 16 vCPUs (AMD EPYC), summing to 8.9 min.", "BoltzTraP2, band interpolation and Boltzmann transport, 4 runs (16 atoms, 6 bands): from 9 s (124 irreducible k-points) to 26 s (2,186 irreducible k-points) on 4 vCPUs (AMD EPYC), summing to 61 s.", "BoltzTraP2, band interpolation and Boltzmann transport (16 atoms, 6 bands, 5,888 irreducible k-points): 90 s on 32 vCPUs (Intel Xeon).", "Together these used 3.2 vCPU-hours."]}}